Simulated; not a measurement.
{"material": "amorphous Ge₁₆Se₅₀Te₃₄", "nominal_atomic_percent": {"Ge": 16.0, "Se": 50.0, "Te": 34.0}, "how_its_cells_were_made": "A learned potential (a NEP) cooled 6 melts of about 100 atoms (starting temperature 1200 K) at 0.7 K/ps, under 0.3 GPa, and another, PET-MAD, annealed them. VASP, in r²SCAN+rVV10 without spin, then relaxed each glass's atoms and volume at 0 K. The melts were cooled under a load, which was chosen to bring six trial glasses near their measured densities. So fast a quench leaves more disorder than a real glass has, and the composition may really crystallise or unmix.", "cell": "Number 1 of 6. One cell's values scatter about the glass's.", "atoms_in_the_cell": {"Ge": 16, "Se": 50, "Te": 34}, "structure": {"method": "A learned potential's quench, last relaxed in r²SCAN+rVV10 by our DFT code.", "cubic_cell_side_angstrom": 14.861, "positions_angstrom": {"Ge": [[3.42, 6.85, 7.57], [13.88, 4.58, 3.87], [10.63, 3.49, 13.51], [6.33, 11.8, 11.76], [1.38, 5.72, 10.44], [5.4, 8.56, 13.05], [12.96, 13.35, 3.47], [5.19, 9.22, 9.51], [4.66, 5.37, 13.99], [5.26, 3.84, 7.14], [7.98, 7.67, 3.45], [3.23, 13.73, 11.28], [13.23, 8.66, 0.48], [9.98, 6.64, 0.35], [14.78, 5.09, 7.2], [12.3, 6.53, 12.5]], "Se": [[5.81, 5.0, 1.2], [13.47, 14.12, 11.35], [4.24, 8.71, 0.21], [2.0, 1.55, 0.62], [6.54, 7.27, 9.28], [12.29, 6.37, 10.14], [2.03, 0.77, 12.01], [6.17, 13.39, 6.46], [4.14, 3.22, 13.12], [3.74, 9.21, 7.62], [9.38, 4.33, 0.48], [7.34, 9.92, 12.79], [5.05, 5.94, 6.04], [12.84, 4.37, 13.32], [12.61, 6.07, 6.97], [6.36, 2.28, 5.72], [13.27, 14.72, 1.57], [7.83, 11.45, 1.12], [0.13, 4.05, 9.28], [8.21, 8.0, 1.08], [0.59, 5.09, 2.18], [3.18, 2.97, 7.88], [11.96, 7.02, 1.62], [10.8, 1.12, 13.51], [14.72, 3.28, 5.67], [4.7, 14.78, 9.69], [3.68, 5.72, 9.63], [4.42, 12.57, 12.97], [13.32, 14.76, 5.37], [6.37, 6.41, 12.72], [1.31, 6.89, 6.48], [3.79, 9.09, 11.39], [12.16, 3.44, 2.71], [1.79, 12.09, 10.28], [6.18, 11.38, 9.4], [9.83, 8.58, 4.7], [2.79, 10.21, 3.82], [6.93, 3.98, 8.89], [13.15, 6.7, 4.76], [10.4, 0.49, 9.77], [14.28, 11.39, 3.89], [12.6, 11.0, 0.54], [7.8, 5.29, 3.81], [0.76, 8.03, 10.38], [9.3, 4.0, 11.55], [10.58, 11.87, 9.69], [0.33, 8.48, 1.82], [10.13, 7.33, 12.97], [1.41, 4.66, 12.52], [13.92, 8.16, 13.13]], "Te": [[0.53, 0.0, 13.94], [11.83, 8.83, 9.61], [5.68, 8.94, 3.61], [10.59, 14.76, 0.99], [10.51, 12.51, 3.26], [8.36, 2.49, 7.38], [8.18, 14.59, 8.4], [2.93, 1.17, 6.1], [8.88, 8.1, 8.69], [8.56, 9.79, 6.55], [7.46, 14.06, 0.56], [0.05, 13.67, 9.32], [8.21, 13.58, 12.15], [9.45, 13.77, 5.57], [10.74, 2.66, 4.64], [4.52, 13.89, 1.96], [1.32, 10.89, 1.96], [14.37, 9.31, 8.46], [4.25, 3.44, 2.49], [10.93, 11.27, 13.54], [12.62, 10.86, 6.3], [12.51, 11.63, 11.23], [2.53, 6.81, 14.07], [2.67, 5.27, 3.73], [3.9, 13.67, 7.4], [7.0, 11.32, 3.57], [9.65, 5.03, 5.54], [6.46, 2.35, 14.01], [11.95, 13.39, 7.1], [6.83, 1.04, 11.58], [6.86, 0.02, 3.14], [1.18, 1.26, 2.96], [2.4, 13.63, 3.64], [10.7, 3.01, 9.69]]}}, "density": {"method": "The volume that VASP's r²SCAN+rVV10 gave after the learned potential's quench.", "known_error": "It was about 4% under the measured density in 32 chalcogenide glasses and films.", "g_per_cm3": 4.78}, "thermal_conductivity": {"method": "Calculated by the harmonic theory of Allen and Feldman, in r²SCAN+rVV10 without spin, by our plane-wave PAW DFT code. That relaxed the cell's atoms again at its volume, to 0.003 eV/Å, and found its force constants by perturbation theory, at 300 eV and Γ. They were interpolated to 4×4×4 wavevectors, with the long-ranged forces of the Born charges. A mode's diffusivity sums its couplings to the others by the heat flux, and we gave that sum's delta function a Gaussian's standard deviation of 0.32 meV, which is four spacings of the lower half of the modes. The modes have Bose–Einstein statistics, and the structure is frozen at every temperature. Anharmonicity, the long free paths of sound waves, any electrons' heat and a film's interfaces are left out.", "known_error": "It usually reads low, and it failed its check on changes. For about 35 chalcogenide glasses and films at room temperature, it gave a median of about 0.75 of the measured value, and 0.6 to 1.15 for eight in ten. Most bulk selenides read about 0.7, as did Ge₂Sb₂Te₅, the best-measured film, while one laboratory's films and two Te-rich glasses mostly read high. It followed the changes among bulk Ge–Ga–Se glasses, but among like tellurides it did worse than assuming none. Other temperatures are unchecked, and many such glasses soften or crystallise below 600 K.", "at_300_k_w_per_m_k": 0.134, "along_x_y_and_z_at_300_k_w_per_m_k": [0.14, 0.122, 0.139], "by_temperature_w_per_m_k": {"100 K": 0.125, "150 K": 0.13, "200 K": 0.132, "250 K": 0.133, "300 K": 0.134, "400 K": 0.134, "500 K": 0.135, "600 K": 0.135}}, "dielectric_response": {"method": "Perturbation theory in r²SCAN+rVV10 by our DFT code, on one shifted k-point, with the ions' part from the harmonic modes at Γ. One soft mode can dominate that part in a cell.", "known_error": "These weren't checked against measurements, and defect levels in a quenched cell's gap can inflate them. In 99 chalcogenide cells the electronic constant was a median 6% above that of a method in VASP, and the static one 9%. In this cell, the program warned that the k-points may be too few for this response.", "electronic_dielectric_constant": 10.6, "static_dielectric_constant": 20.2, "mean_born_charges_e": {"Ge": 2.63, "Se": -1.27, "Te": 0.63}}, "run_times": ["r²SCAN+rVV10 relaxation, perturbation theory with a field and Allen–Feldman sums in our DFT code (100 atoms): 3,520 s on 16 vCPUs (AMD EPYC)."]}